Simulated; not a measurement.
{"formula": "Ni2ZrAl", "space_group": "Fm-3m", "property": "relaxed structure and ground state", "method": {"name": "PBE+D3", "program": "dft", "in_general": "The crystal is relaxed with density functional theory in a plane-wave PAW code, using PBE+D3, with spin. That is PBE, a GGA functional, with the D3(BJ) correction for dispersion forces. DFT starts from a learned potential's guess (PET-MAD or PET-OMat) where that lies near the starting structure, and from the starting structure too where the guess goes far. A few collinear magnetic orders are tried wherever a moment survives, and the relaxation keeps the starting symmetry unless such an order lowers it. All this is at 0 K, for perfectly ordered crystals, without zero-point energy, spin–orbit coupling or a Hubbard U."}, "structure": {"cell": {"a": 6.059}, "sites": [["Ni", "8c", 0.25, 0.25, 0.25], ["Zr", "4a", 0, 0, 0], ["Al", "4b", 0.5, 0.5, 0.5]], "relaxed_in": "PBE+D3", "starting_structure": "a calculated one from the Materials Project", "before_relaxation": {"space_group": "Fm-3m", "cell": {"a": 6.08}, "sites": [["Ni", "8c", 0.25, 0.25, 0.25], ["Zr", "4a", 0, 0, 0], ["Al", "4b", 0.5, 0.5, 0.5]]}}, "values": {"volume_Å3_per_atom": 13.9, "density_g_per_cm3": 7.03, "formation_energy_eV_per_atom": -0.631, "band_gap_eV": 0.0, "magnetic_order": "none"}, "notes_on_the_results": {"notes": ["Relaxed Ni₂ZrAl: space group Fm-3m, 4 atoms in the primitive cell, 13.90 Å³ per atom, 7.03 g/cm³", "Neighbours: Ni has 4 Al at 2.62 Å, 4 Zr at 2.62 Å and 6 Ni at 3.03 Å. Zr has 8 Ni at 2.62 Å and 6 Al at 3.03 Å. Al has 8 Ni at 2.62 Å and 6 Zr at 3.03 Å.", "Formation energy: −0.631 eV per atom, from ferromagnetic fcc Ni (space group Fm-3m), hcp Zr (space group P6_3/mmc) and fcc Al (space group Fm-3m).", "Magnetism: no moments. No lower state came from starting with parallel or opposed spins.", "Band gap (PBE+D3): none, so it is a metal. The density of states at the Fermi level, averaged over about 0.1 eV, is 0.82 per eV per atom."]}, "run_times": {"this_calculation": ["PBE+D3 single point, 15 runs: from 3 s (4 atoms, 8×8×8 k-mesh, spin-polarised, light settings) to 7 s (8 atoms, 256 k-points, spin-polarised, light settings) on 4 vCPUs (AMD EPYC), summing to 71 s.", "PBE+D3 relaxation, 2 runs (4 atoms): 5 s (9×9×9 k-mesh, 5 steps) and 8 s (16×16×16 k-mesh, 4 steps) on 4 vCPUs (AMD EPYC).", "PBE+D3 single point with band energies (4 atoms, 9×9×9 k-mesh, bands at 132 k-points): 5 s on 4 vCPUs (AMD EPYC).", "s-dftd3, D3 dispersion energies at several volumes (4 atoms): 1 s on 4 vCPUs (AMD EPYC).", "Together these used 6.0 vCPU-minutes."]}}